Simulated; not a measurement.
{"formula": "MnFeIrGa", "space_group": "F-43m", "property": "relaxed structure and formation energy", "method": {"name": "r²SCAN", "program": "dft", "known_error": "On magnetic metals in our tests, it missed measured formation enthalpies by 0.08 eV per atom and volumes by 2% on average. Its competing phases and elements may have used any of our builds. Put on one zero, their energies agreed within 0.13 meV per atom in nine of ten, but about one magnetic run in fifty ended in another state."}, "notes": ["A learned potential took the relaxation's first steps, and DFT finished it. No distortion of lower symmetry was looked for, except any that an order of spins or orbitals brings, so the crystal may be unstable against one.", "The values with spin–orbit coupling rest on a further run, with no atom moved and the spins started along c. All the others leave it out.", "The hull is built from a list of measured and predicted phases of these elements, in the same method. Most of those were relaxed by a learned potential and then loosely by DFT, which in a few left the potential's cell as it was.", "In our tests the cohesive energies of 22 transition metals missed by 0.4 eV per atom on average, and a compound carries its elements' errors in proportion.", "The states at the Fermi level are averaged over about 0.1 eV.", "Our list of phases has no other structure of this formula, so none was compared.", "r²SCAN puts the magnetic metals Cr, Fe and Co too low in energy beside many of their compounds, so one that has been made can seem unstable, most of all where that element is among its competing phases. In our tests, the formation energies of CoSb, Co₂P, Zr₂Co, HfCo₂, FeGe, FeSi and Cr₃Si lay about 0.1 to 0.2 eV per atom above measured ones, but those of Pt's alloys with Cr or Fe (CrPt₃, FePt, FePt₃ and Fe₃Pt) lay about as far below.", "r²SCAN can give a metal moments that are too large, or that the real one lacks, and can choose the wrong order."], "caution": "Some of these results are doubtful; see the notes after them.", "structure": {"cell": {"a": 5.966}, "sites": [["Mn", "4a", 0, 0, 0], ["Fe", "4c", 0.25, 0.25, 0.25], ["Ir", "4d", 0.75, 0.75, 0.75], ["Ga", "4b", 0.5, 0.5, 0.5]], "relaxed_in": "r²SCAN", "before_relaxation": {"source": "a calculated one from the Open Quantum Materials Database", "space_group": "F-43m", "cell": {"a": 5.903}, "sites": [["Mn", "4a", 0, 0, 0], ["Fe", "4c", 0.25, 0.25, 0.25], ["Ir", "4d", 0.75, 0.75, 0.75], ["Ga", "4b", 0.5, 0.5, 0.5]]}}, "values": {"formation_energy_eV_per_atom": -0.287, "energy_above_hull_meV_per_atom": 69, "cohesive_energy_eV_per_atom": 4.75, "band_gap_eV": 0.0, "states_at_fermi_level_per_eV_per_atom": 0.46, "unenhanced_sommerfeld_coefficient_mJ_per_K2_per_mol_of_atoms": 1.08, "density_g_per_cm3": 11.66, "volume_Å3_per_atom": 13.27, "magnetic_order": "antiferromagnetic", "kind_of_order_is_decided_in_this_method": true, "net_moment_μB_per_formula_unit": 0.0, "formation_energy_with_spin_orbit_eV_per_atom": -0.28, "band_gap_with_spin_orbit_eV": 0.0, "states_at_fermi_level_with_spin_orbit_per_eV_per_atom": 0.47, "dimensions_of_bonding": 3, "is_polar": false, "nearest_neighbours_Å": {"Fe–Ga": 2.58, "Mn–Fe": 2.58, "Mn–Ir": 2.58}, "neighbours": {"Mn": "4 Fe at 2.58 Å, 4 Ir at 2.58 Å and 6 Ga at 2.98 Å", "Fe": "4 Mn at 2.58 Å, 4 Ga at 2.58 Å and 6 Ir at 2.98 Å", "Ir": "4 Mn at 2.58 Å, 4 Ga at 2.58 Å and 6 Fe at 2.98 Å", "Ga": "4 Fe at 2.58 Å, 4 Ir at 2.58 Å and 6 Mn at 2.98 Å"}, "lowest_mixture_of_other_formulas": [{"formula": "MnIr2Ga4", "space_group": "R-3m", "share_of_atoms": 0.43, "formation_energy_eV_per_atom": -0.496, "structure_is_by_analogy": true}, {"formula": "Mn2Ir", "space_group": "Cmcm", "share_of_atoms": 0.283, "formation_energy_eV_per_atom": -0.408, "structure_is_from": "Alexandria"}, {"formula": "Fe7Ir", "space_group": "Im-3m", "share_of_atoms": 0.262, "formation_energy_eV_per_atom": -0.096, "structure_is_by_analogy": true}, {"formula": "Fe5Ga", "space_group": "C2/m", "share_of_atoms": 0.025, "formation_energy_eV_per_atom": -0.09, "structure_is_by_analogy": true}], "energy_above_that_mixture_meV_per_atom": 69}, "notes_on_the_results": {"notes": ["The formation energy is relative to antiferromagnetic δ-Mn (lower in r²SCAN than its usual form), ferromagnetic bcc Fe, fcc Ir and α-Ga.", "In its magnetic order, a distortion strains the crystal by up to 1.3% and shifts atoms by up to 0.04 Å, which is averaged out in the structure that is given."]}, "run_times": {"relaxation_and_ground_state": ["The learned potential PET-OMat, first guess at the structure, which DFT may not use (4 atoms): 7 s on 4 vCPUs (AMD EPYC).", "r²SCAN single point, 3 runs (4 atoms, spin-polarised): from 8 s (6×6×6 k-mesh) to 12 s (864 k-points, light settings) on 4 vCPUs (AMD EPYC), summing to 30 s.", "r²SCAN relaxation (4 atoms, 9×9×9 k-mesh, spin-polarised, 7 steps): 62 s on 4 vCPUs (AMD EPYC).", "r²SCAN relaxation (4 atoms, 16×16×16 k-mesh, spin-polarised, 3 steps): 37 s on 16 vCPUs (AMD EPYC).", "r²SCAN single point, 12 runs (spin-polarised): from 6 s (4 atoms, 9×9×9 k-mesh, light settings) to 48 s (16 atoms, 216 k-points, light settings) on 4 vCPUs, summing to 4.5 min.", "r²SCAN single point, 5 runs (16 atoms, spin-polarised): from 12 s (216 k-points, light settings) to 50 s (384 k-points) on 16 vCPUs (AMD EPYC), summing to 2.2 min.", "r²SCAN relaxation, 4 runs (spin-polarised): from 9 s (8 atoms, 392 k-points, 5 steps) to 39 s (16 atoms, 225 k-points, 6 steps) on 16 vCPUs (AMD EPYC), summing to 75 s.", "r²SCAN single point with band energies (8 atoms, 864 k-points, bands at 213 k-points, spin-polarised): 25 s on 16 vCPUs (AMD EPYC).", "r²SCAN single point with density of states (8 atoms, 196 k-points, 1,568-point k-mesh for the density of states, spin-polarised): 15 s on 16 vCPUs (AMD EPYC).", "r²SCAN+SOC single point with density of states (8 atoms, 196 k-points, 1,568-point k-mesh for the density of states): 52 s on 16 vCPUs (AMD EPYC).", "Together these used 1.9 vCPU-hours."]}}